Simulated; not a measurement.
{"formula": "Cu12Zn3Si", "space_group": "P4/mmm", "property": "orbital make-up of the electronic states", "method": {"name": "r²SCAN, with Löwdin's projections of the states", "program": "our DFT code", "known_error": "In our tests on 61 crystals, our DFT code and VASP agreed within 0.05 eV on a centre and 1 point on a share nine times in ten, but another choice of orbitals often changes a share by 10 to 60% of itself, and typically moves a centre by 0.1 eV, or by 0.3 for an early metal's d and 0.7 for a metal's p."}, "notes": ["Our DFT code projects the states on free atoms' orbitals, made orthogonal by Löwdin's method, and our own script averages over energy, so counts and shares are approximate.", "A shell's centre is the mean energy of the middle 80% of its filled states, over all its element's atoms, and its marks are the means around their 10% and 90% points. Its count includes its share of the bonds, so a formally empty shell has one too.", "In our tests against measurement (in arXiv:1505.05245 and arXiv:2007.11150), r²SCAN put the d states of Zn and Cd 1.6 to 3.2 eV too high.", "Energies are from the Fermi level, and states are counted down to −12 eV, or −17 for Zn 3d and Si 3p. A shell may have gaps between its marks, so its centre is a mean and needn't be a level. Weight in a distant band can pull a mark far out, and the centre too.", "Densities of states are of both spins, and are converged to about 5%, except beside narrow peaks and in dips. Those at the Fermi level are averaged over about 0.1 eV, so beside a steep edge they take in its tail."], "caution": "Some of these results are doubtful; see the notes after them.", "structure": {"cell": {"a": 3.629, "c": 14.374}, "sites": [["Cu", "1a", 0, 0, 0], ["Cu", "1b", 0, 0, 0.5], ["Cu", "2g", 0, 0, 0.2519], ["Cu", "4i", 0, 0.5, 0.1258], ["Cu", "4i", 0, 0.5, 0.3789], ["Zn", "1c", 0.5, 0.5, 0], ["Zn", "2h", 0.5, 0.5, 0.2513], ["Si", "1d", 0.5, 0.5, 0.5]], "relaxed_in": "r²SCAN", "starting_structure": "a calculated one from the Alexandria database"}, "values": {"filled_shells": {"Cu 3d": {"electrons_per_atom": 9.8, "centre_eV": -3.35, "lower_mark_eV": -4.8, "upper_mark_eV": -2.2}, "Zn 3d": {"electrons_per_atom": 10.0, "centre_eV": -7.75, "lower_mark_eV": -8.0, "upper_mark_eV": -7.0}, "Si 3p": {"electrons_per_atom": 3.5, "centre_eV": -4.46, "lower_mark_eV": -7.7, "upper_mark_eV": -0.6}}, "states_at_the_fermi_level_per_eV_per_atom": 0.29, "mean_states_per_eV_per_atom_in_ranges_from_the_fermi_level": {"−1.5 to 0 eV": 0.3, "−0.3 to 0 eV": 0.28, "0 to 0.3 eV": 0.28, "0 to 1.5 eV": 0.24}, "shares_at_the_fermi_level_percent": {"Cu 3d": 26, "Si 3p": 11, "the rest": 63}, "states_at_the_fermi_level_per_eV_per_atom_of_its_element": {"Cu 3d": 0.098, "Zn 3d": 0.007, "Si 3p": 0.51}}, "ground_state": {"method": "r²SCAN", "program": "our DFT code", "energy_above_hull_meV_per_atom": 9, "magnetic_order": "none"}, "notes_on_the_results": {"notes": ["Within 1.5 eV of the Fermi level the density of states, per eV and atom and averaged over about 0.1 eV, is highest (0.37) at −0.70 eV. Within 1.5 eV of the Fermi level it is lowest (0.20) at +1.15 eV.", "The rest of the states lies in shells that aren't named, such as most elements' outer s, or in no orbital, as between the atoms. At the Fermi level it is so large that the named shells are a poor description. Most metals' empty p shells aren't projected on, so their neighbours' counts and shares take in part of that weight."]}, "run_times": {"this_property": ["Our DFT code, r²SCAN single point with density of states (16 atoms, 300 k-points, 1,620-point k-mesh for the density of states): 25 s on 16 vCPUs (AMD EPYC)."]}}